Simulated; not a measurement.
{"material": "amorphous Ti₅₆Zr₄₄ oxide", "family": "amorphous high-κ oxides", "design": {"base": "Zr", "second": "Ti", "second_percent": 56, "third": null, "third_percent": 0, "fourth": null, "fourth_percent": 0, "nitrogen": 0}, "nominal_atomic_percent": {"O": 66.67, "Ti": 18.67, "Zr": 14.67}, "method": "One cell of this glass, which learned potentials quenched from the melt and DFT then relaxed. One cell's values scatter about the glass's. Springs kept the hot anions from pairing. So fast a quench leaves more disorder than a real glass has, and the composition may really crystallise or unmix. VASP then calculated the cells in r²SCAN+rVV10 at one k-point, without spin. A cell counts as relaxed if no force is over 0.15 eV/Å. A learned potential proposes how the ions follow a strain or a field, and directions in which it slides are pinned. That can leave one cell's modulus a fifth too high. The moduli are Voigt's averages, an upper bound. Neighbours are counted within 1.32 times the cation's usual distance to its three nearest anions, and their means are over the cations. The mean bond length averages each kind of bond's median. The formation energy is from the elements' crystals and molecules, whose runs had their own cutoff and k-meshes, with no correction. The electrons' responses are plain r²SCAN's. The spectrum is of independent electrons on a finer mesh, with the empty bands raised by HSE06's shift. Tauc's line is fitted where α is 30,000 to 200,000 per cm, and no gap is given where it ends well below the cells' lowest transitions. The index is at 633 nm, from ε∞ in a finite field, with that spectrum's dispersion.", "check_against_measurements": {"summary": "Against measurements on dense films and bulk glasses of oxides and oxynitrides, this method's mean error, and its root-mean-square error in a change, were: density 1% low and 5% (45 cases); Young's modulus 18% low and 21% (29 cases); index 1% high and 3% (34 cases); dielectric constant κ 3% low and 37% (76 cases); Tauc gap 13% low and 23% (31 cases, and 1 with no value). Over amorphous materials of all sorts, they were 1% high and 2% for 50 bond lengths, and 1% high and 13% for 53 coordination numbers. No formation energy or thermal conductivity was compared.", "properties": {"density": {"bar": "met", "least_change_taken_as_resolved": "12%"}, "Young's modulus": {"bar": "missed, with an error in a change of 21% (23% among films), against a bar of 11% and 64% for predicting no change", "least_change_taken_as_resolved": "26%"}, "refractive index": {"bar": "missed, with an error in a change of 4.1% among films, against a bar of 3.5% and 19% for predicting no change", "least_change_taken_as_resolved": "7%"}, "dielectric constant κ": {"bar": "missed, with an error in a change of 37% (45% among films), against a bar of 15% and 90% for predicting no change", "least_change_taken_as_resolved": "57%"}, "Tauc gap": {"bar": "missed, with an error in a change of 23%, against a bar of 9% and 39% for predicting no change", "least_change_taken_as_resolved": "26%"}, "mean bond length": {"bar": "missed, with an error in a change of 2.7% among films, against a bar of 2% and 22% for predicting no change", "least_change_taken_as_resolved": "4%"}, "mean coordination number": {"bar": "missed, with an error in a change of 13% (15% among films), against a bar of 10% and 69% for predicting no change", "least_change_taken_as_resolved": "17%"}}}, "known_limit": "In the comparison with measurements, five of nine films with much La or Zr had a calculated κ of 1.6 to 1.8 times the measured one, though two of LaLuO₃ had a third too little. So a rise in κ that comes from adding either may not be real.", "atoms_in_the_cell": {"O": 68, "Ti": 19, "Zr": 15}, "density_g_per_cm3": 4.758, "youngs_modulus_gpa": 159.369, "mean_coordination": 6.382, "mean_bond_length_angstrom": 2.061, "formation_energy_ev_per_atom": -3.468, "static_dielectric_constant": 26.041, "refractive_index": 2.345, "tauc_gap_ev": 4.149, "bulk_modulus_gpa": 139.915, "shear_modulus_gpa": 60.821, "electronic_dielectric_constant": 5.224, "hse06_gap_between_levels_at_gamma_ev": 4.062, "failures": [], "structure_from_the_learned_potential": {"cubic_cell_side_angstrom": 10.542, "positions_angstrom": {"O": [[1.885, 0.457, 2.871], [4.485, 0.176, 7.997], [9.181, 9.947, 2.368], [2.789, 4.694, 10.067], [9.584, 7.512, 1.542], [6.47, 6.732, 0.079], [2.391, 7.18, 7.005], [2.018, 2.536, 8.686], [6.452, 2.828, 5.924], [6.363, 5.582, 5.934], [6.23, 9.088, 9.384], [1.846, 2.785, 4.015], [5.184, 2.918, 8.239], [6.853, 10.368, 3.358], [7.278, 8.597, 1.488], [8.533, 0.795, 6.097], [0.47, 9.978, 5.581], [4.307, 4.361, 4.221], [1.431, 1.387, 0.456], [10.375, 5.508, 6.988], [0.51, 2.21, 6.187], [7.958, 1.92, 3.664], [0.821, 3.732, 1.034], [0.82, 6.93, 9.792], [5.549, 5.556, 8.53], [2.128, 0.435, 7.344], [5.894, 0.408, 0.891], [9.789, 10.449, 8.093], [4.085, 0.648, 4.138], [5.099, 8.261, 7.36], [5.303, 3.715, 0.475], [1.835, 5.44, 4.39], [5.771, 10.33, 5.724], [3.875, 7.268, 4.16], [3.16, 2.764, 1.861], [3.401, 2.323, 6.108], [8.385, 0.258, 0.163], [4.616, 9.232, 2.626], [8.994, 8.763, 4.663], [9.684, 2.16, 1.827], [10.102, 2.135, 9.025], [3.475, 9.831, 0.595], [1.672, 8.581, 2.447], [9.384, 3.881, 4.193], [0.303, 9.602, 0.137], [6.994, 0.844, 8.378], [7.488, 2.5, 1.093], [6.194, 8.12, 4.55], [7.501, 6.672, 3.092], [10.52, 1.188, 3.965], [3.881, 7.449, 10.421], [2.05, 9.209, 9.047], [4.753, 5.66, 2.008], [0.886, 7.599, 4.546], [8.141, 5.814, 8.118], [8.67, 4.838, 1.276], [3.017, 9.466, 5.425], [10.305, 4.738, 9.442], [8.713, 7.759, 9.639], [10.285, 7.878, 7.239], [5.429, 2.08, 2.736], [1.963, 6.332, 1.573], [3.974, 1.702, 10.081], [8.902, 3.193, 6.909], [6.604, 4.3, 3.208], [7.705, 3.112, 9.159], [7.695, 8.779, 7.187], [2.059, 4.561, 6.684]], "Ti": [[7.601, 8.674, 3.464], [9.416, 2.232, 5.122], [2.59, 2.77, 0.022], [9.831, 6.605, 8.573], [3.711, 1.845, 7.899], [7.783, 0.759, 1.891], [2.227, 6.985, 3.378], [8.037, 6.661, 1.345], [8.626, 1.498, 7.871], [1.188, 6.374, 6.051], [6.165, 9.896, 7.471], [8.235, 3.636, 2.835], [0.962, 2.053, 2.416], [9.448, 9.329, 6.527], [4.829, 3.81, 2.349], [4.603, 9.22, 4.437], [9.134, 9.151, 0.45], [1.225, 5.358, 0.223], [2.77, 3.924, 5.076]], "Zr": [[3.18, 9.011, 7.408], [0.969, 0.433, 9.101], [6.782, 4.192, 7.353], [6.081, 1.471, 4.606], [3.926, 0.669, 2.061], [5.726, 6.076, 4.169], [5.369, 8.825, 0.574], [4.732, 5.585, 10.397], [9.279, 3.224, 0.077], [1.994, 0.914, 5.241], [6.764, 7.263, 8.493], [2.029, 8.339, 0.403], [6.101, 2.005, 10.037], [0.201, 9.456, 3.616], [0.419, 3.659, 7.617]]}}, "structure_relaxed_by_dft": {"cubic_cell_side_angstrom": 10.551, "positions_angstrom": {"O": [[1.876, 0.445, 2.89], [4.495, 0.174, 7.988], [9.198, 10.029, 2.35], [2.795, 4.696, 10.099], [9.586, 7.613, 1.64], [6.452, 6.762, 0.097], [2.408, 7.185, 6.997], [2.025, 2.544, 8.692], [6.482, 2.81, 5.938], [6.369, 5.586, 5.936], [6.236, 9.105, 9.383], [1.848, 2.782, 4.0], [5.203, 2.913, 8.237], [6.873, 10.384, 3.376], [7.299, 8.665, 1.468], [8.545, 0.78, 6.099], [0.465, 9.97, 5.578], [4.3, 4.354, 4.221], [1.438, 1.381, 0.469], [10.396, 5.512, 7.009], [0.51, 2.215, 6.186], [7.966, 1.945, 3.668], [0.828, 3.719, 1.01], [0.814, 6.926, 9.814], [5.563, 5.552, 8.553], [2.123, 0.426, 7.356], [5.893, 0.423, 0.887], [9.804, 10.458, 8.082], [4.092, 0.635, 4.137], [5.111, 8.255, 7.366], [5.298, 3.704, 0.475], [1.824, 5.441, 4.4], [5.773, 10.326, 5.735], [3.875, 7.271, 4.159], [3.178, 2.745, 1.851], [3.406, 2.313, 6.11], [8.399, 0.319, 0.16], [4.647, 9.242, 2.622], [8.994, 8.766, 4.649], [9.687, 2.203, 1.847], [10.115, 2.126, 9.046], [3.475, 9.839, 0.6], [1.686, 8.583, 2.451], [9.39, 3.893, 4.216], [0.297, 9.608, 0.122], [7.01, 0.833, 8.391], [7.487, 2.534, 1.11], [6.207, 8.122, 4.546], [7.45, 6.694, 3.019], [10.525, 1.186, 3.975], [3.878, 7.453, 10.444], [2.063, 9.211, 9.061], [4.74, 5.642, 2.013], [0.884, 7.608, 4.554], [8.15, 5.836, 8.122], [8.685, 4.874, 1.281], [3.027, 9.471, 5.432], [10.308, 4.737, 9.445], [8.714, 7.719, 9.743], [10.28, 7.884, 7.264], [5.448, 2.073, 2.741], [1.949, 6.324, 1.585], [3.975, 1.703, 10.061], [8.917, 3.18, 6.921], [6.605, 4.305, 3.218], [7.722, 3.109, 9.169], [7.71, 8.784, 7.207], [2.062, 4.553, 6.69]], "Ti": [[7.605, 8.667, 3.444], [9.418, 2.227, 5.127], [2.59, 2.77, 0.012], [9.837, 6.595, 8.583], [3.725, 1.845, 7.905], [7.779, 0.787, 1.914], [2.22, 6.986, 3.386], [8.078, 6.705, 1.297], [8.641, 1.493, 7.881], [1.194, 6.377, 6.054], [6.184, 9.896, 7.484], [8.245, 3.67, 2.846], [0.953, 2.045, 2.418], [9.462, 9.333, 6.511], [4.839, 3.801, 2.349], [4.614, 9.219, 4.439], [9.125, 9.208, 0.446], [1.226, 5.357, 0.231], [2.766, 3.916, 5.078]], "Zr": [[3.185, 9.013, 7.415], [0.967, 0.421, 9.112], [6.793, 4.192, 7.354], [6.087, 1.457, 4.615], [3.932, 0.669, 2.065], [5.723, 6.08, 4.166], [5.368, 8.847, 0.575], [4.739, 5.588, 10.414], [9.283, 3.232, 0.072], [1.995, 0.904, 5.241], [6.756, 7.268, 8.506], [2.033, 8.339, 0.4], [6.115, 2.004, 10.042], [0.195, 9.456, 3.59], [0.429, 3.653, 7.63]]}}, "run_times": ["melt and quench on the learned potential PET-MAD-S 1.6 (with VASP's single points, to correct its pressure), 6 runs (102 atoms): 11,440 to 12,103 s each on 4 vCPUs (AMD EPYC).", "r²SCAN+rVV10 relaxation in VASP, 6 runs (102 atoms): 430 to 1,301 s each on 16 vCPUs (AMD EPYC, Intel Xeon).", "r²SCAN response to a field in VASP, 4 runs (102 atoms): 1,087 to 2,893 s each on 16 vCPUs (AMD EPYC, Intel Xeon).", "r²SCAN+rVV10 force constants in VASP, 4 runs (102 atoms): 555 to 1,235 s each on 16 vCPUs (AMD EPYC, Intel Xeon).", "r²SCAN+rVV10 elastic constants in VASP, 6 runs (102 atoms): 1,015 to 4,184 s each on 16 vCPUs (AMD EPYC, Intel Xeon).", "HSE06 levels in VASP, 4 runs (102 atoms): 229 to 415 s each on 16 vCPUs (AMD EPYC, Intel Xeon).", "r²SCAN optical spectrum in VASP, 4 runs (102 atoms): 701 to 1,091 s each on 16 vCPUs (AMD EPYC, Intel Xeon)."]}